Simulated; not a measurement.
{"formula": "BaTaRuAs2", "space_group": "I-4m2", "property": "relaxed structure and formation energy", "method": {"name": "r²SCAN", "program": "dft", "known_error": "On compounds other than oxides and halides in our tests, it missed measured formation enthalpies by 0.06 eV per atom and volumes by 1.6% on average. Its competing phases and elements may have used any of our builds. Put on one zero, their energies agreed within 0.13 meV per atom in nine of ten, but about one magnetic run in fifty ended in another state."}, "notes": ["A learned potential took the relaxation's first steps, and DFT finished it. No distortion of lower symmetry was looked for, except any that an order of spins or orbitals brings, so the crystal may be unstable against one.", "The values with spin–orbit coupling rest on a further run, with no atom moved. All the others leave it out.", "The hull is built from a list of measured and predicted phases of these elements, in the same method. Most of those were relaxed by a learned potential and then loosely by DFT, which in a few left the potential's cell as it was.", "In our tests the cohesive energies of 22 transition metals missed by 0.4 eV per atom on average, and a compound carries its elements' errors in proportion.", "The states at the Fermi level are averaged over about 0.1 eV.", "Our list of phases has no other structure of this formula, so none was compared."], "structure": {"cell": {"a": 3.974, "c": 14.176}, "sites": [["Ba", "2a", 0, 0, 0], ["Ta", "2c", 0, 0.5, 0.25], ["Ru", "2d", 0, 0.5, 0.75], ["As", "4e", 0, 0, 0.3648]], "relaxed_in": "r²SCAN", "before_relaxation": {"source": "a calculated one from the Alexandria database", "space_group": "I-4m2", "cell": {"a": 4.019, "c": 14.095}, "sites": [["Ba", "2a", 0, 0, 0], ["Ta", "2c", 0, 0.5, 0.25], ["Ru", "2d", 0, 0.5, 0.75], ["As", "4e", 0, 0, 0.3655]]}}, "values": {"formation_energy_eV_per_atom": -0.783, "energy_above_hull_meV_per_atom": 69, "cohesive_energy_eV_per_atom": 5.19, "band_gap_eV": 0.0, "states_at_fermi_level_per_eV_per_atom": 0.55, "unenhanced_sommerfeld_coefficient_mJ_per_K2_per_mol_of_atoms": 1.29, "density_g_per_cm3": 8.44, "volume_Å3_per_atom": 22.39, "magnetic_order": "none", "formation_energy_with_spin_orbit_eV_per_atom": -0.785, "band_gap_with_spin_orbit_eV": 0.0, "states_at_fermi_level_with_spin_orbit_per_eV_per_atom": 0.49, "dimensions_of_bonding": 3, "is_polar": false, "nearest_neighbours_Å": {"Ru–As": 2.57, "Ta–As": 2.57, "Ba–As": 3.4}, "neighbours": {"Ba": "8 As at 3.40 Å [BaAs₈ cube]", "Ta": "4 As at 2.57 Å and 4 Ru at 2.81 Å [TaAs₄ tetrahedron, angles 101 to 114°]", "Ru": "4 As at 2.57 Å and 4 Ta at 2.81 Å [RuAs₄ tetrahedron, angles 101 to 114°]", "As": "2 Ta at 2.57 Å, 2 Ru at 2.57 Å and 4 Ba at 3.40 Å"}, "shortest_distances_of_other_pairs_Å": {"Ba–Ba": 3.97, "Ta–Ta": 3.97, "Ru–Ru": 3.97}, "lowest_mixture_of_other_formulas": [{"formula": "Ba2TaAs3", "space_group": "Cmcm", "share_of_atoms": 0.4, "formation_energy_eV_per_atom": -1.098, "structure_is_by_analogy": true}, {"formula": "BaRu2As2", "space_group": "I4/mmm", "share_of_atoms": 0.333, "formation_energy_eV_per_atom": -0.813, "structure_is_from": "the Materials Project"}, {"formula": "TaAs", "space_group": "I4_1md", "share_of_atoms": 0.133, "formation_energy_eV_per_atom": -0.636, "structure_is_from": "the Materials Project"}, {"formula": "TaRu", "space_group": "P2/m", "share_of_atoms": 0.133, "formation_energy_eV_per_atom": -0.429, "structure_is_from": "our own calculations"}], "energy_above_that_mixture_meV_per_atom": 69}, "notes_on_the_results": {"notes": ["Through its 8 As, Ba shares faces with 4 Ba, edges with 4 Ba, 4 Ta and 4 Ru, and corners with 8 Ta and 8 Ru. Through its 4 As, Ta shares edges with 4 Ba and 4 Ru, and corners with 8 Ba and 4 Ta (Ta–As–Ta 101°). Through its 4 As, Ru shares edges with 4 Ba and 4 Ta, and corners with 8 Ba and 4 Ru (Ru–As–Ru 101°).", "The formation energy is relative to bcc Ba, bcc Ta, hcp Ru and black As (not its usual form).", "No lower state came from starting with parallel or opposed spins."]}, "run_times": {"relaxation_and_ground_state": ["The learned potential PET-MAD, first guess at the structure, which DFT may not use (5 atoms): 10 s on 4 vCPUs (Intel Xeon).", "r²SCAN single point, 10 runs: from 9 s (5 atoms, 400 k-points, light settings) to 36 s (10 atoms, 200 k-points, spin-polarised, light settings) on 4 vCPUs (AMD EPYC), summing to 2.6 min.", "r²SCAN single point (10 atoms, 288 k-points, spin-polarised, light settings): 23 s on 16 vCPUs (AMD EPYC).", "r²SCAN relaxation (5 atoms, 400 k-points, 5 steps): 10 s on 4 vCPUs (AMD EPYC).", "r²SCAN single point with band energies (5 atoms, 400 k-points, bands at 184 k-points): 19 s on 4 vCPUs (AMD EPYC).", "r²SCAN single point with density of states (5 atoms, 243 k-points, 1,944-point k-mesh for the density of states): 24 s on 4 vCPUs (AMD EPYC).", "r²SCAN+SOC single point with density of states (5 atoms, 243 k-points, 1,944-point k-mesh for the density of states): 20 s on 16 vCPUs (AMD EPYC).", "Together these used 26 vCPU-minutes."]}}